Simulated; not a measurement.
{"formula": "SnS", "space_group": "Cmcm", "property": "dielectric response", "method": {"name": "r²SCAN perturbation theory for the field, and r²SCAN+rVV10 finite displacements for the vibrations, at 0 K", "program": "dft", "known_error": "In our tests against measurements, in r²SCAN, electronic permittivities of main-group and closed-shell compounds were typically 4% too high (65 crystals)."}, "notes": ["The indices and the reflectance, at normal incidence, hold well below the gap and above the vibrations, and the polarisability is by Clausius and Mossotti's relation. A single permittivity is a mean over directions, and the single index and the reflectance follow from the mean electronic permittivity. The principal indices are listed lowest first, and the birefringence is their spread.", "Tensors have x along a and y in the plane of a and b, and a Born tensor is that of the atom at its site's listed position, with a row for each direction of the field.", "The listed frequencies are harmonic, at Γ and transverse, with each degenerate set given once, and a negative one is imaginary. Stability away from Γ wasn't calculated.", "The values leave out spin–orbit coupling.", "The remaining notes are on the crystal's structure and ground state.", "A real form can lie above another if it is made at high pressure or temperature. DFT can also misrank two forms, as r²SCAN puts rutile above anatase, and hcp Co above bcc."], "caution": "Some of these results are doubtful; see the notes after them.", "structure": {"cell": {"a": 4.062, "b": 11.566, "c": 4.063}, "sites": [["Sn", "4c", 0, 0.1251, 0.25], ["S", "4c", 0, 0.3476, 0.25]], "relaxed_in": "r²SCAN+rVV10", "starting_structure": "a measured one from the Crystallography Open Database"}, "values": {"static_permittivity": null, "electronic_permittivity": 16.6, "ionic_permittivity": null, "refractive_index": 4.07, "principal_refractive_indices": [3.484, 4.153, 4.513], "birefringence": 1.029, "reflectance_below_the_gap": 0.367, "electronic_polarisability_Å3_per_formula_unit": 9.55, "static_permittivity_tensor": null, "electronic_permittivity_tensor": [[17.3, 0, 0], [0, 12.1, 0], [0, 0, 20.4]], "born_charges_e": [{"site": "Sn", "mean": 4.5, "tensor": [[4.98, 0, 0], [0, 3.15, 0], [0, 0, 5.38]]}, {"site": "S", "mean": -4.5, "tensor": [[-4.98, 0, 0], [0, -3.15, 0], [0, 0, -5.38]]}], "infrared_active_frequencies_cm-1": [-94, -65, 231], "permittivity_that_each_adds": null, "other_optical_frequencies_cm-1": [-26, 27, 104, 171, 174, 252], "highest_polar_longitudinal_frequency_cm-1": 295}, "measured": ["Measured on SnS (Pnma): electronic permittivity 14 (single crystal, along c, 300 K, oscillator fit to polarised far-infrared reflectivity).", "Measured on SnS (orthorhombic): refractive index 3.6 (single crystal, infrared, extrapolated to zero wavelength, excluding lattice and free-carrier parts, infrared reflection)."], "ground_state": {"method": "r²SCAN+rVV10", "program": "dft", "energy_above_hull_meV_per_atom": 23, "magnetic_order": "none"}, "notes_on_the_results": {"notes": ["Light that passes straight through the layers has indices of 4.153 and 4.513, which differ by 0.360.", "The static permittivity is too unsure to count as a result. A vibration at Γ is imaginary, at 94i cm⁻¹, so in r²SCAN+rVV10 the crystal would distort, unless zero-point motion or heat holds it. The ions' response holds only at a minimum. Moving the atoms along the vibration at 94i cm⁻¹ would lower the space group to Cmc2_1. From the electrons and the real vibrations alone, the static permittivity would be 17.3 along a, 19.7 along b and 20.4 along c, with a mean of 19.1.", "The lowest optical vibration's kinetic energy is 79% S and 21% Sn, and the highest one's 87% S and 13% Sn.", "With so narrow a gap the electronic permittivity can be far off.", "The structure's symmetry forbids piezoelectricity.", "The remaining notes are on the crystal's structure and ground state.", "The crystal lies 23 meV per atom above another structure of this formula, a measured one (COD 8104281) in space group Pnma.", "In r²SCAN+rVV10, a gap as narrow as this crystal's is often half the real one, or less."]}, "run_times": {"this_property": ["r²SCAN+rVV10 finite-difference Γ-point phonons with their ground state (4 atoms, 240 k-points): 29 s on 16 vCPUs (AMD EPYC).", "r²SCAN DFPT permittivity and Born charges with their ground state (4 atoms, 240 k-points, 896-point k-mesh for the field's response in a reduced basis): 9.3 min on 4 vCPUs (Intel Xeon 6975P-C).", "Together these used 45 vCPU-minutes."]}}